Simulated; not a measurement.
{"formula": "CsTl2MnBr8", "space_group": "P2/m", "property": "band gap", "method": {"name": "HSE06, without phonons or spin–orbit coupling", "program": "dft", "known_error": "In our tests HSE06 left no gap in two magnets that are measured to have one of about 1 eV or more."}, "notes": ["The calculation keeps the crystal's symmetry, so it could miss a gap that needs orbitals or charges to order, or atoms to pair.", "The remaining notes are on the crystal's structure and ground state.", "r²SCAN+U+rVV10 can choose the wrong magnetic order, or give one to a crystal that really has none."], "caution": "The crystal's structure or ground state is in some doubt; see the notes after the results.", "structure": {"cell": {"a": 5.855, "b": 7.114, "c": 9.424, "beta": 106.04}, "sites": [["Cs", "1a", 0, 0, 0], ["Tl", "2n", 0.3379, 0.5, 0.674], ["Mn", "1c", 0, 0, 0.5], ["Br", "2m", 0.3506, 0, 0.7199], ["Br", "2n", 0.2456, 0.5, 0.0007], ["Br", "4o", 0.1668, 0.2514, 0.3693]], "relaxed_in": "r²SCAN+U+rVV10 (U = 1.7 eV on Mn)", "starting_structure": "a calculated one from the Alexandria database"}, "values": {"band_gap_eV": 0.0, "sizes_of_the_largest_moments_within_atomic_spheres_μB": {"Mn": 3.72}}, "ground_state": {"method": "r²SCAN+U+rVV10", "program": "dft", "energy_above_hull_meV_per_atom": 116, "band_gap_eV": 0.0, "band_gap_with_spin_orbit_eV": 0.0, "magnetic_order": "ferromagnetic", "kind_of_order_is_decided_in_this_method": false}, "notes_on_the_results": {"notes": ["Neither spin has a gap at the Fermi level in HSE06.", "The remaining notes are on the crystal's structure and ground state.", "The magnetic order is undecided, since the lowest states are too close to rank with confidence.", "The crystal comes out as a metal with its U, which suits insulators: a U favours moments, and an order of charges or orbitals that would open a gap can be missed."]}, "run_times": {"this_property": ["HSE06 single point with band energies (12 atoms, 40 k-points, bands at 12 k-points, spin-polarised): 34 s on 16 vCPUs (AMD EPYC).", "HSE06 single point with band energies (12 atoms, 40 k-points, bands at 12 k-points, spin-polarised): 27 s on 32 vCPUs (AMD EPYC).", "PBEsol+U single point, 6 runs (12 atoms, 6 k-points, spin-polarised): 4 to 6 s each on 4 vCPUs (AMD EPYC), summing to 32 s.", "PBEsol+U search for the lowest filling of the orbitals (12 atoms, 6 k-points, spin-polarised, light settings): 4 s on 4 vCPUs (AMD EPYC).", "Together these used 26 vCPU-minutes."]}}